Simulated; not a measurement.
{"formula": "MgAuGa", "space_group": "P-62m", "property": "surface energy and work function", "of": {"face": "(1 1 -2 1)", "terminations": ["half a plane of Au, with Ga at 0.16 Å beneath it as cut", "half a plane of Au, with 2 Au at 1.25 Å beneath it as cut"]}, "method": {"name": "r²SCAN on a slab", "program": "dft", "known_error": "In our r²SCAN tests, work functions were 0.2 eV too low on average and up to 0.7 (37 faces of 16 crystals), and five elements' mean surface energies within 21% of measurement; compounds' are untested."}, "notes": ["The surface stress is rough: in our test on one face of a metal, it went from 0.8 to 1.9 N/m with the mesh and the thickness.", "The cut leaves half of one plane on each side, and a face that ends in a whole plane can have very different values.", "The cut breaks 14.1 Mg–Ga (3.00 to 3.04 Å), 11.8 Mg–Au (2.82 to 2.85 Å), 9.4 Au–Ga (2.66 to 2.68 Å), 4.7 Mg–Mg (3.39 Å) and 3.1 Au–Au (3.39 Å) bonds per nm², for the two new faces together.", "The slab's two sides differ, so its energy and stress are their means, and any pair of numbers is in the order of the terminations.", "The slab is bare and stoichiometric. A learned potential (PET-OMat) chose its cut and starting positions, from which r²SCAN relaxed it, with its middle held. A reconstruction may have been missed, and no other thickness was tried.", "The values leave out spin–orbit coupling."], "values": {"mean_surface_energy_J_per_m2": 0.91, "work_function_eV": [4.06, 4.04], "mean_tensile_surface_stress_averaged_over_directions_N_per_m": 1.2, "outer_atoms_move_out_from_slab_middle_A": [{"Au": -0.11}, {"Au": -0.17}]}, "structure": {"cell": {"a": 7.362, "c": 3.391}, "sites": [["Mg", "3f", 0.3824, 0, 0], ["Au", "1a", 0, 0, 0], ["Au", "2d", "1/3", "2/3", 0.5], ["Ga", "3g", 0.7177, 0, 0.5]], "relaxed_in": "r²SCAN", "starting_structure": "a measured one from the Crystallography Open Database", "slab": {"atoms": 90, "thickness_A": 12.5, "surface_cell": {"a": 8.11, "b": 16.21, "gamma": 76.3}}}, "ground_state": {"method": "r²SCAN", "program": "dft", "energy_above_hull_meV_per_atom": 0, "magnetic_order": "none"}, "notes_on_the_results": {"notes": ["Another cut of this face gives 0.85 J/m², as the mean of its two sides."]}, "run_times": {"this_property": ["The learned potential PET-OMat, first guess at the structure, which DFT may not use (9 atoms): 8 s on 4 vCPUs (AMD EPYC).", "The learned potential PET-OMat, screening and relaxations of candidate slabs, 3 runs (at most 112 atoms): from 40 s (1 face) to 7.1 min (10 faces) on 16 vCPUs, summing to 9.1 min.", "r²SCAN relaxation in a fixed cell, 5 runs (cell with vacuum): from 37 s (27 atoms, 33 k-points, 5 steps) to 4.5 min (90 atoms, 15 k-points, 5 steps) on 16 vCPUs (AMD EPYC), summing to 8.3 min.", "r²SCAN single point, 6 runs: from 44 s (27 atoms, 80 k-points, cell with vacuum) to 7.2 min (90 atoms, 28 k-points, cell with vacuum) on 16 vCPUs, summing to 14 min.", "r²SCAN single point, 3 runs (9 atoms): from 86 s (1,274 k-points) to 2.1 min (1,440 k-points) on 4 vCPUs, summing to 5.7 min.", "r²SCAN single point (18 atoms, 728 k-points): 7 s on one H100 GPU.", "Together these used 8.8 vCPU-hours and 7 s of an H100.", "These runs were for 5 cuts of its faces together."]}}